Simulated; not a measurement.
{"formula": "CaCu2GeS4", "space_group": "I-42m", "property": "refractive index and optical absorption", "method": {"name": "r²SCAN by independent particles, moved to HSE06's gap, without excitons, local fields, phonons or spin–orbit coupling", "program": "dft", "known_error": "In our tests on 54 crystals with direct gaps over 1.2 eV, it missed the refractive index measured below the gap by 3% on average, while Abbe numbers were about a quarter too high, and absorption near the edge was often only half the measured."}, "notes": ["The onsets share the error of HSE06's gap. In our tests on 80 compounds of Cu or Ag, HSE06 missed the measured gap by 0.35 eV on average, and was usually too narrow.", "The remaining notes are on the crystal's structure and ground state.", "r²SCAN puts Cu's and Ag's filled d levels too high, so such a compound's gap is typically 0.6 to 1.1 eV too narrow, and can close."], "values": {"refractive_index_at_long_wavelengths": 2.49, "electronic_permittivity": 6.18, "refractive_index_at_589_nm": 2.67, "refractive_index_at_589_nm_by_polarisation": {"across c": 2.69, "along c": 2.64}, "birefringence_at_long_wavelengths": 0.055, "birefringence_at_589_nm": 0.052, "abbe_number": null, "onset_of_direct_absorption_at_1_per_μm_eV": 2.66, "onset_above_band_gap_eV": 0.14, "onset_of_direct_absorption_at_10_per_μm_eV": 3.11, "direct_absorption_at_589_nm_per_μm": 0, "efficiency_of_an_ideal_solar_cell_0.5_μm_thick_by_direct_absorption_percent": 8.9}, "structure": {"cell": {"a": 5.884, "c": 9.432}, "sites": [["Ca", "2a", 0, 0, 0], ["Cu", "4d", 0, 0.5, 0.25], ["Ge", "2b", 0, 0, 0.5], ["S", "8i", 0.2134, 0.2134, 0.3579]], "relaxed_in": "r²SCAN", "starting_structure": "a calculated one from the Alexandria database"}, "ground_state": {"method": "r²SCAN", "program": "dft", "energy_above_hull_meV_per_atom": 65, "magnetic_order": "none"}, "notes_on_the_results": {"notes": ["Every transition is moved up by 0.90 eV, which makes the least direct gap 2.58 eV, as in HSE06. The band gap in HSE06 is 2.52 eV, and without phonons nothing is absorbed between the two.", "The transition across r²SCAN's least direct gap, at Γ, is allowed: its Kane energy 2|p|²/m is 1.62 eV, as a mean over polarisations (0.00 across c and 4.9 along c).", "Some polarisation reaches 1 per μm at 2.59 eV, and at 2.87 eV all of them do, a spread of 0.28 eV. By axis, it is first reached at 2.87 eV across c and 2.59 eV along c.", "Up to 10 eV, the mean ε₂, smoothed by 0.1 eV, has 5 peaks, of which the lowest in energy and the most prominent are 4.8 at 3.4 eV, 7.2 at 4.7 eV, 7.2 at 5.9 eV and 8.2 at 8.2 eV.", "The mean index rises by 0.2130 from 656 to 486 nm, for an Abbe number of 7.9, which doesn't count, since the crystal absorbs at or near those wavelengths.", "Sunlight (AM1.5G) offers 5.9 mA/cm² above the band gap of 2.52 eV, of which a film 500 nm thick on a mirror, with no reflection at its front, absorbs 4.3 by direct transitions. With only the radiative loss of a perfect absorber with that gap, a film's efficiency would be 8.9%."]}, "run_times": {"this_property": ["HSE06 single point with band energies (8 atoms, 75 k-points, bands at 6 k-points): 17 s on 16 vCPUs (AMD EPYC).", "r²SCAN single point with independent-particle optics (8 atoms, 5×5×5 k-mesh, 80 bands, k·p interpolation between the k-points): 16 s on 4 vCPUs (AMD EPYC).", "r²SCAN single point with independent-particle optics (8 atoms, 5×5×5 k-mesh, 1 k-point for the optics, 19 empty bands): 8 s on 4 vCPUs (AMD EPYC).", "Together these used 6.1 vCPU-minutes."]}}